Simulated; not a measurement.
{"formula": "YPt3Ga2", "space_group": "P6/mmm", "property": "electric field gradients and quadrupole couplings", "method": {"name": "r²SCAN", "program": "dft", "known_error": "These runs use's own PAW data, which differ from the ground state's."}, "notes": ["The gradients are for atoms at rest. Vzz is the tensor's principal value of largest size. A coupling is the size of eQVzz/h, for the isotope's tabulated quadrupole moment Q (Stone, IAEA, INDC(NDS)-0833, 2021).", "Spin–orbit coupling is left out, which can move the gradients at and beside Pt. In our tests it moved some heavy elements' by next to nothing, and Bi's in Bi₂Se₃ by over half.", "We haven't compared a gradient at Pt with measurement, so the known error doesn't cover it."], "caution": "Some of these results are doubtful; see the notes after them.", "values": {"sites": {"Y": {"Vzz_1e21_V_per_m2": null}, "Pt": {"Vzz_1e21_V_per_m2": 8.05, "asymmetry": 0.59, "Vzz_axis": "along c"}, "Ga": {"Vzz_1e21_V_per_m2": -8.27, "asymmetry": 0.0, "isotope": "69Ga", "quadrupole_coupling_size_MHz": 34.2, "highest_NQR_line_MHz": 17.1}}}, "structure": {"cell": {"a": 5.516, "c": 3.995}, "sites": [["Y", "1a", 0, 0, 0], ["Pt", "3g", 0.5, 0, 0.5], ["Ga", "2c", "1/3", "2/3", 0]], "relaxed_in": "r²SCAN", "starting_structure": "a calculated one from the Alexandria database"}, "ground_state": {"method": "r²SCAN", "program": "dft", "energy_above_hull_meV_per_atom": 60, "magnetic_order": "none"}, "notes_on_the_results": {"notes": ["In 10²¹ V/m², Vzz comes out as +0.1 (asymmetry 0.00) at Y. That isn't given as a value, since it changes much with the k-points.", "By Löwdin's projections in the DFT code, Pt's d orbitals hold 8.97 electrons, and dxy + dx²−y² − (dxz + dyz)/2 − dz² is −0.04, with z along the axis of Vzz. These counts move charge from anions to cations, so they compare only between sites with like neighbours, and to about 0.03 electron. A positive imbalance makes Vzz more positive, but uneven p orbitals, which aren't counted, often outweigh it.", "The gradient at Pt is what is left of large parts that cancel.", "At Ga, a coarser mesh of k-points may change the gradient by up to a quarter, or by 0.04 × 10²¹ V/m² where it is small.", "The remaining notes are on the crystal's structure and ground state.", "The crystal lies 60 meV per atom above another structure of this formula, one from Alexandria in space group P6_3/mmc."]}, "run_times": {"this_property": ["r²SCAN single point with electric field gradients (6 atoms, 4,725 k-points): 80 s on 4 vCPUs (Intel Xeon).", "r²SCAN single point with electric field gradients on a coarser k-mesh as a check (6 atoms, 2,304 k-points): 42 s on 4 vCPUs (Intel Xeon).", "r²SCAN single point (6 atoms, 1,053 k-points): 17 s on 4 vCPUs (Intel Xeon).", "Together these used 9.3 vCPU-minutes."]}}